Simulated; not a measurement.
{"formula": "KCoF3", "space_group": "Pm-3m", "property": "phonon spectrum", "method": {"name": "harmonic phonons by finite displacements in r²SCAN+U", "program": "The DFT code for the forces and phonopy 4.13 for the interpolation, with our own scripts for the force constants and sums", "known_error": "In our tests of r²SCAN on magnetic insulators, mostly with a U, the highest optical frequency at Γ, without any longitudinal shift, was typically 1% from the measured one and at worst 35% (17 crystals), and the entropy, which lacks the spins' part, up to 22% too low (4)."}, "notes": ["Those differ slightly, which adds to the error of any difference between the runs, and can by itself fail a check.", "The force constants are from frozen waves at 8 distinct wavevectors, on a superlattice that is at least 14 Å across.", "Its magnetic state has less symmetry than its space group, as has any distortion that comes with it, which can split modes, and where it makes two kinds of one named point, the softer is listed.", "The sums over the modes are given whether or not the crystal survives to each temperature, and leave out anharmonicity, thermal expansion and the spins' part.", "An instability between the calculated wavevectors could be missed, as could a weak one to a uniform strain.", "The Debye temperature is that of a Debye spectrum with the same mean frequency, and can lie far from the usual one, which rests on the sound waves.", "The dispersion's lines are in the reciprocal axes of the conventional cell, and run from Γ up to the wave that doubles the primitive cell. A point with * is interpolated, which is least sure for the lowest branches, and can make a real mode imaginary. The moments make some equivalent directions unlike. Each line is only one of those, and its indices don't say which. Without the LO–TO splitting, its longitudinal modes may be too low at ζ = 0, and any interpolated point is less sure.", "The remaining notes are on the crystal's structure and ground state.", "In our tests on five chlorides and bromides, the gap in r²SCAN with a U was up to 1.5 eV too narrow. We have tested no fluoride, whose gap may be several eV too narrow.", "r²SCAN+U can choose the wrong magnetic order, or give one to a crystal that really has none."], "caution": "Some of these results are doubtful; see the notes after them.", "values": {"has_imaginary_modes": false, "highest_frequency_cm-1": 539, "optical_frequencies_at_gamma_cm-1": [125, 125, 132, 157, 157, 184, 204, 223, 223, 438, 446, 446], "frequencies_at_zone_boundary_cm-1": {"R": [45, 53, 53, 126, 126, 132, 232, 232, 239, 262, 277, 277, 328, 328, 539], "M": [55, 106, 123, 123, 145, 166, 169, 172, 182, 252, 287, 297, 328, 439, 509], "X": [95, 101, 104, 109, 153, 165, 169, 172, 189, 199, 209, 324, 438, 444, 467]}, "dispersion_cm-1": {"(ζ, 0, 0)": {"ζ = 0": [0, 0, 0, 125, 125, 132, 157, 157, 184, 204, 223, 223, 438, 446, 446], "ζ = 1/8*": [31, 33, 62, 127, 128, 144, 158, 159, 183, 208, 222, 239, 439, 446, 454], "ζ = 1/4*": [57, 61, 111, 126, 128, 159, 163, 168, 181, 207, 218, 273, 439, 447, 470], "ζ = 3/8*": [80, 82, 117, 121, 142, 162, 167, 176, 185, 202, 212, 307, 438, 445, 473], "ζ = 1/2": [95, 101, 104, 109, 153, 165, 169, 172, 189, 199, 209, 324, 438, 444, 467]}, "(ζ, ζ, 0)": {"ζ = 0": [0, 0, 0, 125, 125, 132, 157, 157, 184, 204, 223, 223, 438, 446, 446], "ζ = 1/8*": [49, 51, 82, 130, 133, 148, 157, 165, 179, 215, 230, 247, 433, 443, 472], "ζ = 1/4": [82, 86, 120, 129, 132, 158, 159, 170, 192, 202, 250, 284, 398, 441, 515], "ζ = 3/8*": [83, 104, 118, 119, 127, 165, 168, 173, 183, 232, 278, 292, 353, 438, 517], "ζ = 1/2": [55, 106, 123, 123, 145, 166, 169, 172, 182, 252, 287, 297, 328, 439, 509]}, "(ζ, ζ, ζ)": {"ζ = 0": [0, 0, 0, 125, 125, 132, 157, 157, 184, 204, 223, 223, 438, 446, 446], "ζ = 1/8*": [62, 62, 99, 139, 139, 147, 165, 165, 171, 231, 231, 254, 436, 436, 486], "ζ = 1/4*": [93, 93, 126, 135, 136, 136, 178, 192, 192, 238, 238, 280, 401, 401, 528], "ζ = 3/8*": [81, 85, 85, 121, 121, 125, 222, 222, 229, 254, 254, 261, 353, 353, 528], "ζ = 1/2": [45, 53, 53, 126, 126, 132, 232, 232, 239, 262, 277, 277, 328, 328, 539]}}, "density_of_states": {"bin_width_cm-1": 40, "percent_of_modes": [0, 4, 16, 22, 13, 14, 6, 5, 3, 4, 6, 1, 3, 3]}, "mean_frequency_cm-1": 221, "mean_frequency_by_element_cm-1": {"K": 124, "Co": 232, "F": 251}, "debye_temperature_of_the_mean_frequency_K": 425, "widest_gap_cm-1": 0, "zero_point_energy_meV_per_atom": 41.2, "vibrational_free_energy_meV_per_atom": {"50 K": 41, "100 K": 38, "200 K": 23, "298 K": -2, "600 K": -119, "1000 K": -333}, "vibrational_entropy_J_per_K_mol_atoms": {"50 K": 2.2, "100 K": 8.5, "200 K": 20.0, "298 K": 28.5, "600 K": 44.9, "1000 K": 57.4}, "isochoric_heat_capacity_J_per_K_mol_atoms": {"50 K": 5.4, "100 K": 13.1, "200 K": 19.8, "298 K": 22.3, "600 K": 24.2, "1000 K": 24.7}, "isochoric_specific_heat_at_298_K_J_per_g_K": 0.718, "mean_on_site_force_constant_N_per_m": {"K": 38, "Co": 222, "F": 91}, "rms_displacement_along_one_axis_at_298_K_Å": {"K": 0.121, "Co": 0.073, "F": 0.126}, "rms_displacement_along_one_axis_at_0_K_Å": {"K": 0.061, "Co": 0.039, "F": 0.07}}, "measured": ["The measured highest infrared-active phonon that isn't an LO mode is 423 cm⁻¹, at room temperature, by infrared reflectivity, on a single crystal (Dubrovin, thesis, 2021).", "A measured frequency includes anharmonicity, which a harmonic one leaves out, and a mode that the measurement doesn't see can lie higher.", "Measured: Debye temperature 439 K (cubic perovskite, 298 K, from elastic constants, from Hill-average sound velocities, ultrasonic pulse).", "Measured: Debye temperature 439 K (perovskite, 298 K, from elastic constants, Hill average of measured single-crystal constants, ultrasonic pulse).", "Measured: heat capacity 120.7 J/(mol K) (cubic perovskite, 298 K).", "Measured: heat capacity 28.84 cal/(mol K) (298.15 K, calorimetry).", "Measured: heat capacity 120.7 J/(mol K), or 24.14 J/(K·mol of atoms) (cubic perovskite, 298 K).", "Measured: highest zone-centre phonon 422.9 cm⁻¹ (infrared reflectivity fit).", "Measured: standard entropy 39.4 cal/(mol K), or 32.97 J/(K·mol of atoms) (298.15 K, calorimetry).", "Measured: standard entropy 39.4 cal/(mol K) (298.15 K, calorimetry)."], "structure": {"cell": {"a": 4.064}, "sites": [["K", "1a", 0, 0, 0], ["Co", "1b", 0.5, 0.5, 0.5], ["F", "3c", 0, 0.5, 0.5]], "relaxed_in": "r²SCAN+U (U = 2.3 eV on Co)", "starting_structure": "a measured one from the Crystallography Open Database"}, "ground_state": {"method": "r²SCAN+U", "program": "dft", "energy_above_hull_meV_per_atom": 0, "magnetic_order": "antiferromagnetic"}, "notes_on_the_results": {"notes": ["No Born charges could be had, so the LO–TO splitting is left out near Γ, and the top of each band of modes may be too low. So may the highest frequency, and any gap between the bands may be too wide or not be real.", "The zone's boundary is listed only where a wave doubles the cell. The softest mode there has 100% of its kinetic energy on F. F moves furthest.", "The spectrum has no gap wider than 6 cm⁻¹.", "The forces are those of its calculated antiferromagnetic order at 0 K.", "Its d or f orbitals are ordered, and how its modes split depends on which of their states the search found."]}, "run_times": {"this_property": ["r²SCAN+U single point, 12 runs (10 atoms, 4×4×4 k-mesh, spin-polarised): 11 to 35 s each on 4 vCPUs (AMD EPYC), summing to 4.2 min.", "r²SCAN+U single point, 30 runs (spin-polarised): from 10 s (20 atoms, 32 k-points) to 39 s (40 atoms, 16 k-points) on 16 vCPUs (AMD EPYC), summing to 12 min.", "PBEsol+U single point (10 atoms, 4×4×4 k-mesh, spin-polarised): 10 s on 4 vCPUs (AMD EPYC).", "PBEsol+U search for the lowest filling of the orbitals, 3 runs (10 atoms, 16 k-points, spin-polarised, light settings): 5 to 47 s each on 4 vCPUs (AMD EPYC), summing to 94 s.", "PBEsol+U single point, 7 runs (10 atoms, spin-polarised): from 7 s (48 k-points, light settings) to 14 s (4×4×4 k-mesh) on 4 vCPUs (AMD EPYC), summing to 70 s.", "PBEsol+U relaxation (10 atoms, 4×4×4 k-mesh, spin-polarised, 5 steps): 24 s on 4 vCPUs (AMD EPYC).", "PBEsol+U relaxation, 2 runs (10 atoms, spin-polarised): 9 s (4×4×4 k-mesh, 4 steps) and 26 s (300 k-points, 2 steps) on 16 vCPUs (AMD EPYC).", "PBEsol+U single point with band energies, 3 runs (10 atoms, 300 k-points, spin-polarised): from 13 s (bands at 15 k-points) to 24 s (bands at 230 k-points) on 16 vCPUs (AMD EPYC), summing to 54 s.", "PBEsol+U DFPT permittivity and Born charges with their ground state (10 atoms, 4×4×4 k-mesh, spin-polarised): 66 s on 16 vCPUs (AMD EPYC).", "phonopy, phonon spectrum and thermal properties from given force constants (5 atoms): 3 s on 4 vCPUs (AMD EPYC).", "phonopy, phonon density of states from given force constants (5 atoms): 3 s on 4 vCPUs (AMD EPYC).", "phonopy, phonon dispersion from given force constants (5 atoms): 2 s on 4 vCPUs (AMD EPYC).", "Together these used 4.3 vCPU-hours."]}}